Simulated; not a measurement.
{"formula": "Fe3CuN", "space_group": "Pm-3m", "property": "magnetic moments under pressure", "method": {"name": "r²SCAN, from cells of slightly less and more volume with the shape and atoms relaxed, at 0 K", "program": "dft", "known_error": "In our tests of r²SCAN on three strongly magnetic metals, the net moment's fall with pressure was within 12% of the measured one in two of them, but three times too small in YFe₂, and in 29 crystals whose d ln m/d ln V was 1 or more, another meta-GGA found no magnetic order in half, and typically differed by a factor of two in the rest."}, "notes": ["The remaining notes are on the crystal's structure and ground state.", "r²SCAN can give a metal moments that are too large, or that the real one lacks, and can choose the wrong order."], "structure": {"cell": {"a": 3.785}, "sites": [["Fe", "3c", 0, 0.5, 0.5], ["Cu", "1a", 0, 0, 0], ["N", "1b", 0.5, 0.5, 0.5]], "relaxed_in": "r²SCAN", "starting_structure": "a calculated one, made by putting other elements into a structure from the Materials Project or the Crystallography Open Database and relaxing it with the learned potential PET-OMat"}, "values": {"log_moment_slope_with_log_volume": 0.7, "hydrostatic_bulk_modulus_GPa": 186}, "ground_state": {"method": "r²SCAN", "program": "dft", "energy_above_hull_meV_per_atom": 70, "magnetic_order": "ferromagnetic"}, "notes_on_the_results": {"notes": ["With 0.5% less and more volume (steps of 0.005 in ln V), and the shape and atoms relaxed, in the same magnetic order, the pressure changes by +0.922 and −0.937 GPa, which is a bulk modulus of 186 GPa.", "The integral of the spin density's size, which is 1.78 μB per atom, changes by −0.38% when squeezed and by +0.32% when stretched, so d ln m/d ln V is 0.70. The net moment changes by −0.0263 and +0.0208 μB per formula unit.", "The usual steps of 2%, with a looser tolerance on the forces, were set aside, since their modulus differed from the one that their energies imply. The cause may be numerical, but these results may also hold only for small changes of volume.", "The three cells that give the values were all relaxed in the DFT code. The run times, inputs and messages also cover those of the larger steps."]}, "run_times": {"this_property": ["r²SCAN relaxation in a fixed cell, 3 runs (5 atoms, 1,458 k-points, spin-polarised, 1 step): 18 to 19 s each on 4 vCPUs (Intel Xeon), summing to 56 s.", "r²SCAN relaxation in a fixed cell, 3 runs (5 atoms, 1,458 k-points, spin-polarised, 1 step): 10 to 13 s each on 4 vCPUs (Intel Xeon), summing to 33 s.", "Together these used 5.9 vCPU-minutes."]}}